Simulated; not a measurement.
{"film": "amorphous Ga–Zn oxide (Ga:Zn = 1:1)", "defect": "one H in an oxygen vacancy", "series": "Single H atoms in oxygen vacancies in amorphous Ga–Zn oxide (Ga:Zn = 1:1), from site to site", "method": "Plane-wave PAW DFT in our DFT code, at the one k-point (¼, ¼, ¼) and at the film's own fixed lattice. r²SCAN found the structures, with the middle of a smooth cutoff at 330 eV in the searches and then at 540 eV. HSE06, DD-PBE0 and HISS are single points at those structures, at 510 eV. DD-PBE0 has 1/ε∞ = 0.306 of exact exchange, by the film's calculated ε∞, and HISS is a double range-separated hybrid. An even number of electrons was relaxed without spin, and then tested for a lower magnetic state in r²SCAN, but in the hybrids only at saddles with a narrow gap. \"HSE06, relaxed\" is no single point, but has each structure converged again in HSE06. At each charge DFT relaxed starting structures about the site, and for a full shell that stayed there a learned potential proposed more. The lowest form at the site was taken, which needn't be the lowest in the cell. Where hops were searched, it then settled, step by step, into any lower minimum that it reaches with its electrons kept, either over less than 0.2 eV or, if that minimum is no hop away, by a way no higher than its lowest hop. Values are for the settled form unless they say otherwise. Only forms with the H on metal were searched, and a hydroxyl beside trapped electrons may lie lower. Further electrons count as the defect's if a metal within 4.2 Å of the H has a good share of them, so their trap may be a new bond beside it. Some starts at −1 moved metals or an O by 1 to 3 Å to make room for one, and how fast such a form arises is unknown. The learned potential followed up only the first round of those starts, and only where that gave a new or lower form. A formation energy has the Fermi level at the conduction edge, counts O from ½O₂ and H from ½H₂ at rest, and has Kumagai and Oba's correction for a charge's images. A level (q/q′) is the Fermi level at which those charges tie. Levels are counted from the same method's conduction edge in the perfect cell, with its atoms at rest, so a negative one is in the gap and a positive one in the band. That edge is at Γ, from a 2×2×2 mesh. Electrons that spread over more than a quarter of the atoms are the band's, and give no value. Atoms' shares and charges, lengths and harmonic wavenumbers are r²SCAN's. A free energy adds the ideal gas and three modes for each atom that comes or goes, and no other change in the film's vibrations or edges. To see whether the glass itself had relaxed, each full shell's form was undone, with any missing O put back in the best of up to 25 holes. A form one hop away wasn't, and may include such a gain. It's the end of one of the lowest few hops, and others may end lower. In, Ga and Zn count as bonded to O within 2.65, 2.35 and 2.5 Å, and to H within 2.45, 2.2 and 2.25. A bond to O is broken or made if it passes that by 0.15 Å on both sides. Coordinates are in Å from the O, the vacant site, the H or the middle of two H.", "film's_making": "The film is modelled by 8 cubic, periodic and stoichiometric cells of 162 atoms, with no surface and no hydrogen of their own. A learned potential cooled each from a melt, at 10 K/ps from 1,900 to 700 K, at no pressure. r²SCAN relaxed the cells to zero pressure, though a cube keeps a shear stress of about 1 GPa, and aged them: it put a vacancy (neutral, and +2) or a proton at each O, or a hydride beside each metal atom, relaxed, undid that and relaxed again, and kept any form that was over 0.04 eV lower with no O–O or metal–metal bond. A wider search can still find lower ones. A sputtered or ALD film isn't made so, and its structure may differ.", "known_errors": "At 34 sites r²SCAN's search was repeated with twice the effort and another seed. Of their 60 forms, 49 kept their energy within 0.05 eV. Seven came out lower, by up to 0.4 eV (about 30% of r²SCAN's gap), and four higher, by up to 0.75. Forms in five compositions were relaxed again in cells eight times as large, in r²SCAN at the lower cutoff and with no new search. Some bare vacancies then gave their electrons to the band, and fell by 0.4 to 1.5 eV (30% of r²SCAN's gap or more), so the small cell can hold forms that a film wouldn't. They were all three neutral ones whose filled level lay within 0.3 eV of the conduction edge, three of 13 from there to 0.7, and seven of nine at +1 within 0.6, but none of 13 deeper forms. With electrons kept at the defect, 39 levels moved by 0.05 eV (root mean square; 4% of that gap), and 81 formation energies by 0.06, but 20 others, in which more than five atoms move over 0.5 Å, by 0.18 (15%). At the same structures, 16 r²SCAN levels differed in VASP by 0.04 eV, and 40 formation energies by 0.07 (root mean squares; 3 and 5% of the gap). From each method's conduction edge, 29 levels lay on average 0.57 eV higher in r²SCAN than in the RPA with G₀W₀'s edge, and 0.40 higher in HSE06 (19 and 14% of G₀W₀'s gap). DD-PBE0's and HISS's differed from the RPA's by 2 and 5% of it (root mean squares), though their gaps are 17% wider. Those tests were made before starts that rearrange the film were added at −1. With about twice the starts, that form's energy then stayed within 0.05 eV at 11 of 16 sites, fell at two, by up to 0.7 eV (about half of r²SCAN's gap), and rose at three, by up to 0.5. In cells eight times as large, 20 forms with two electrons trapped beside one H were relaxed again too. Five of the nine whose filled level lay over r²SCAN's conduction edge or within 0.3 eV of it gave them to the band, but none of 11 deeper ones. With their electrons kept, their levels moved by 0.05 eV (root mean square; 3% of r²SCAN's gap). ", "lab_check": "We found no measured thermodynamic level or formation energy of this defect in an amorphous film, so those and their trends with composition are unchecked. In crystalline ZnO, r²SCAN makes H on an O site a shallow donor, as is observed. Five of hydrogen's harmonic wavenumbers in crystalline ZnO and In₂O₃ were 5.3% from measured ones in r²SCAN (root mean square, with the stretches' anharmonicity taken out), which just misses our bar of 5%. This defect's two were 8% low and 5% high. HSE06's gap of amorphous InGaZnO₄ is 21% under measured ones, and DD-PBE0's and HISS's are 8 to 9% over.", "cell": {"atoms": "Ga36 Zn36 O90", "side_Å": 12.66, "film's_density_g/cm³": 5.17}, "site": "cell 6, site 107 (Ga2Zn), an O that was chosen at random, apart from its cell's others", "that_O_in_the_perfect_film": {"its_metals_(and_how_many_O_each_has)": "Ga at 1.80 Å (4 O), Ga at 1.83 Å (4 O), Zn at 1.95 Å (4 O)", "Bader_charge_e": -1.31, "electron's_potential_energy_over_the_mean_at_O_eV": -0.08, "atoms_within_3.5_Å_xyz": "O 0.00 0.00 0.00; Ga -1.33 -1.22 -0.07; Ga -0.51 1.61 0.70; Zn 1.71 -0.91 -0.22; O 1.31 2.18 0.71; O -1.61 -1.45 -1.88; O -2.78 -0.41 0.66; O 2.82 0.32 -1.15; O 0.12 -0.86 2.94; O -0.83 -2.95 0.46; O 1.40 -1.91 -2.04; O -0.98 3.04 -0.40; O -1.41 1.81 2.27; Ga -0.12 -1.41 -2.93; O 2.16 -2.31 1.10"}, "cell's_gap_eV": {"r²SCAN": 1.76, "HSE06": 2.97, "DD-PBE0": 4.23, "HISS": 3.91, "HSE06, relaxed": 2.98}, "calculated_static_permittivity_in_the_correction": 10.8, "charges": [{"charge": "+1", "starting_structures": "26", "hydrogen_is": "H on metal", "hydrogen": [{"nearest_O_Å": 2.416, "its_metals": "Ga at 1.61 Å (3 O), Zn at 1.67 Å (3 O)", "Bader_charge_e": -0.44}], "from_the_chosen_site_Å": 0.61, "film's_change": {"furthest_move": "O by 1.02 Å", "move_over_0.5_Å": "1 O", "bonds_broken": "2 Ga–O", "bonds_made": "1 Ga–O"}, "atoms_within_3.5_Å_xyz": "H 0.00 0.00 0.00; Ga -1.39 -0.81 -0.01; Zn 1.45 -0.78 -0.25; O 0.58 2.25 0.68; O -2.37 0.51 0.83; Ga -1.35 2.07 0.88; O 2.44 0.56 -1.10; O -1.89 -1.02 -1.76; O 1.01 -1.61 -2.08; O -1.18 -2.56 0.57; O 1.79 -2.01 1.19; O -0.31 -0.40 2.96; Ga -0.50 -1.05 -2.94; Ga 1.38 -1.00 2.80; O 2.45 0.44 2.35", "H's_wavenumbers_cm⁻¹": [1881, 1190, 525], "formation_energy_eV": {"r²SCAN": 3.33, "HSE06": 3.46, "DD-PBE0": 4.05, "HISS": 4.06, "HSE06, relaxed": 3.48}, "of_which_the_images'_correction_in_r²SCAN_eV": 0.14, "to_add_for_a_free_energy_eV": {"for its O, against 0.2 bar of O₂": {"100 °C": -0.4}, "for its H, against 0.05 bar of H₂": {"100 °C": 0.34, "250 °C": 0.46}, "note": "Those two gases can't be in equilibrium together. In H₂, water sets a far lower potential for O, which wasn't calculated."}}, {"charge": "0", "starting_structures": "12, of which 4 gave electrons to the conduction band", "hydrogen_is": "H on metal", "hydrogen": [{"nearest_O_Å": 2.572, "its_metals": "Ga at 1.61 Å (3 O), Zn at 1.68 Å (3 O)", "Bader_charge_e": -0.43}], "trapped_electrons": {"of_the_highest_filled_level": "Ga with 3 O has 34% (and gains 0.53 e)"}, "from_the_chosen_site_Å": 0.64, "film's_change": {"furthest_move": "Ga by 0.35 Å"}, "trapped_electrons'_Kohn–Sham_level_eV": {"r²SCAN": -0.07, "HSE06": -0.65, "DD-PBE0": -1.75, "HISS": -1.22, "HSE06, relaxed": -0.64}, "formation_energy_eV": {"r²SCAN": 4.51, "HSE06": 4.5, "DD-PBE0": 4.61, "HISS": 4.89, "HSE06, relaxed": 4.49}}, {"charge": "−1", "starting_structures": "54, of which 19 gave electrons to the conduction band, 5 went to another place or bonding and 1 trapped their charge elsewhere in the film", "hydrogen_is": "H on metal", "hydrogen": [{"nearest_O_Å": 2.631, "its_metals": "Zn at 1.64 Å (3 O), Ga at 1.79 Å (2 O)", "Bader_charge_e": -0.44}], "trapped_electrons": {"of_the_highest_filled_level": "Ga with 3 O has 18% (and gains 0.59 e), Ga with 2 O has 17% (and gains 0.72 e)", "closest_of_those_metals": "Ga–Ga at 2.31 Å, against 3.04 in the perfect film"}, "from_the_chosen_site_Å": 1.3, "film's_change": {"furthest_move": "O by 1.22 Å", "move_over_0.5_Å": "1 O and 2 Ga", "bonds_broken": "3 Ga–O and 1 Zn–O", "bonds_made": "1 Ga–O"}, "atoms_within_3.5_Å_xyz": "H 0.00 0.00 0.00; Zn 1.56 0.10 -0.50; Ga -1.38 0.99 -0.55; O -1.57 0.02 -2.11; O 2.18 -1.18 0.92; O 0.17 0.48 2.65; O -0.77 -2.63 -0.48; O 1.43 -0.75 -2.37; Zn 1.03 -2.81 0.41; O -2.94 0.74 0.40; Ga 1.85 -0.12 2.51; Ga -0.75 3.01 0.36; Ga -0.09 -0.15 -3.18; O 2.78 1.36 -1.25; Ga -2.30 -2.37 0.59; O 1.18 3.23 0.39", "H's_wavenumbers_cm⁻¹": [1545, 968, 674], "trapped_electrons'_Kohn–Sham_level_eV": {"r²SCAN": -0.89, "HSE06": -1.72, "DD-PBE0": -2.86, "HISS": -2.39, "HSE06, relaxed": -1.72}, "formation_energy_eV": {"r²SCAN": 4.08, "HSE06": 3.69, "DD-PBE0": 3.24, "HISS": 3.53, "HSE06, relaxed": 3.67}, "of_which_the_images'_correction_in_r²SCAN_eV": 0.1, "to_add_for_a_free_energy_eV": {"for its O, against 0.2 bar of O₂": {"100 °C": -0.4}, "for its H, against 0.05 bar of H₂": {"100 °C": 0.31}, "note": "Those two gases can't be in equilibrium together. In H₂, water sets a far lower potential for O, which wasn't calculated."}}], "level_(+1/−1)_from_the_conduction_edge_eV": {"r²SCAN": 0.37, "HSE06": 0.11, "DD-PBE0": -0.4, "HISS": -0.26, "HSE06, relaxed": 0.1}, "stable_charge_at_the_conduction_edge,_before_any_hop": {"r²SCAN": "+1", "HSE06": "+1", "DD-PBE0": "−1", "HISS": "−1", "HSE06, relaxed": "+1"}, "those_methods_agree_on_it": false, "formation_energy_of_this_site's_vacancy_with_no_H,_before_any_settling_elsewhere,_by_charge_eV": {"+2": {"r²SCAN": 4.33, "HSE06": 4.75, "DD-PBE0": 5.89, "HISS": 5.85, "HSE06, relaxed": 4.77}, "0": {"r²SCAN": 3.64, "HSE06": 3.49, "DD-PBE0": 3.62, "HISS": 3.9, "HSE06, relaxed": 3.49}}, "energy_of_filling_it_from_H₂,_for_each_H,_with_electrons_at_the_conduction_edge_eV": {"from charge 0 to +1": {"r²SCAN": -0.31, "HSE06": -0.03, "DD-PBE0": 0.43, "HISS": 0.15, "HSE06, relaxed": -0.01}, "from charge +2 to +1": {"r²SCAN": -1.0, "HSE06": -1.28, "DD-PBE0": -1.84, "HISS": -1.79, "HSE06, relaxed": -1.29}}, "repeats": [{"method": "r²SCAN in VASP 6.6.1, with its usual PAW potentials (In_d, Ga_d, Zn, O and H), at 600 eV and at the same k-point and structures. Where a filled level lies within 0.5 eV of the conduction edge, the lower of a singlet and a triplet is taken. A charged cell's PBEsol start warns of BRMIX, as it begins from neutral atoms. The gases, the alignment, the gap and the edge are VASP's own, the last two from a run at Γ alone.", "cell's_gap_eV": 1.72, "formation_energy_by_charge_eV": {"+1": 3.38, "−1": 4.09}, "level_(+1/−1)_from_the_conduction_edge_eV": 0.35}], "notes": ["At charge 0, in r²SCAN, the highest filled level lies over the conduction edge or within 0.6 eV of it, so in a larger cell the band may take its electrons.", "At charge −1, the film doesn't go back once the defect is undone, but in r²SCAN stays 0.19 eV over where it began."], "note_on_the_runs": "A run of rough relaxations has up to four, with the time of all and the steps of the longest.", "run_times": ["rough r²SCAN relaxations of a search, in our DFT code, 44 runs (162 atoms): 56 to 2,366 s each on 4 vCPUs (AMD EPYC, Intel Xeon).", "relaxations with a learned potential, and not DFT, 2 runs (162 atoms): 5 to 6 s each on one shared H100.", "r²SCAN relaxation and single point, in our DFT code, 5 runs (162 atoms): 174 to 550 s each on 8 vCPUs (AMD EPYC, Intel Xeon).", "single points in HSE06, DD-PBE0, HISS, with the search for lower states, in our DFT code, 4 runs (162 atoms): 41 to 103 s each on one H100.", "HSE06 relaxation and single point, in our DFT code, 4 runs (162 atoms): 20 to 51 s each on one H100.", "r²SCAN force constants by finite differences, in our DFT code, 3 runs (162 atoms): 206 to 332 s each on 8 vCPUs (Intel Xeon).", "the molecule O₂ in each method, in our DFT code (2 atoms): 79 s on one H200.", "the molecule H₂ in each method, in our DFT code (2 atoms): 50 s on one H200.", "single points in r²SCAN, HSE06, DD-PBE0, HISS, with the search for lower states, in our DFT code (162 atoms): 131 s on one H100.", "single points in HSE06, with the search for lower states, in our DFT code (162 atoms): 38 s on one H100."]}